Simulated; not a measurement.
{"formula": "Ba2CoWO6", "space_group": "Fm-3m", "property": "band gap", "method": {"name": "HSE06, without phonons or spin–orbit coupling, but for the values that name the coupling", "program": "dft", "known_error": "In our tests on 44 magnetic insulators of 3d metals, HSE06 missed the measured gap, mostly an edge of absorption, by 0.7 eV on average, and was usually too wide."}, "notes": ["Whether the gap is direct is judged in the zone of the magnetic cell, which is twice as large as the crystal's primitive cell and folds its bands.", "Excitations within a partly filled d shell can absorb light far below this gap.", "That is with the moments along c, and is only an estimate, since a magnet's band edges may be other states in the two methods.", "The remaining notes are on the crystal's structure and ground state.", "r²SCAN+U can choose the wrong magnetic order, or give one to a crystal that really has none."], "structure": {"cell": {"a": 8.125}, "sites": [["Ba", "8c", 0.25, 0.25, 0.25], ["Co", "4a", 0, 0, 0], ["W", "4b", 0.5, 0.5, 0.5], ["O", "24e", 0.2627, 0, 0]], "relaxed_in": "r²SCAN+U (U = 2.3 eV on Co and 3 eV on W)", "starting_structure": "a measured one from the Crystallography Open Database"}, "values": {"band_gap_eV": 3.46, "gap_type": "indirect", "least_direct_gap_eV": 3.67, "band_gap_with_spin_orbit_eV": 3.45, "sizes_of_the_largest_moments_within_atomic_spheres_μB": {"Co": 2.66}}, "measured": ["Measured: band gap 2.46 eV (powder, diffuse reflectance).", "Measured: optical gap 2.32 eV (powder, surface photovoltage at room temperature).", "Measured: ordered moment 2 μB (cubic double perovskite, rock-salt ordered, powder, for Co, 2 K, neutron diffraction).", "Measured: ordered moment 2 μB (for Co, at 2 K, by neutron diffraction, on a powder)."], "ground_state": {"method": "r²SCAN+U", "program": "dft", "energy_above_hull_meV_per_atom": 0, "band_gap_eV": 2.71, "band_gap_with_spin_orbit_eV": 2.71, "magnetic_order": "antiferromagnetic"}, "notes_on_the_results": {"notes": ["The gap with spin–orbit coupling is HSE06's, less the 0.01 eV that the coupling takes from the gap in r²SCAN+U on this structure."]}, "run_times": {"this_property": ["HSE06 single point with band energies, with its SCF unconverged, 2 runs (20 atoms, 30 k-points, bands at 4 k-points, spin-polarised): 52 s to 1.9 min each on 16 vCPUs (AMD EPYC).", "PBEsol+U single point, 2 runs (20 atoms, 15 k-points, spin-polarised): 10 to 15 s each on 4 vCPUs.", "PBEsol+U search for the lowest filling of the orbitals (20 atoms, 15 k-points, spin-polarised, light settings): 65 s on 4 vCPUs (AMD EPYC).", "HSE06 single point with band energies (20 atoms, 30 k-points, bands at 4 k-points, spin-polarised): 2.6 min on 16 vCPUs (AMD EPYC).", "Together these used 93 vCPU-minutes."]}}